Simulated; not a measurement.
{"formula": "LaVSi3", "space_group": "P6_3/mmc", "property": "electric field gradients and quadrupole couplings", "method": {"name": "r²SCAN", "program": "dft", "known_error": "In our tests on 74 crystals, none a known magnet or with a U, 83 quadrupole couplings lay typically 10% from the measured ones, but small ones can be far off, and in four salts with nearly degenerate d orbitals Fe's Mössbauer splittings were mostly 1.6 to 3 times too large."}, "notes": ["The gradients are for atoms at rest. Vzz is the tensor's principal value of largest size. A coupling is the size of eQVzz/h, for the isotope's tabulated quadrupole moment Q (Stone, IAEA, INDC(NDS)-0833, 2021).", "The gradients are those of the magnetic state, whose order, uneven filling of the orbitals or slight distortion can give a site a gradient or an asymmetry that the structure's symmetry forbids. Where it makes a site's atoms differ, the largest is given. An NQR line leaves out the hyperfine field of that order, which would split it."], "caution": "Some of these results are doubtful; see the notes after them.", "structure": {"cell": {"a": 6.089, "c": 5.701}, "sites": [["La", "2c", "1/3", "2/3", 0.25], ["V", "2a", 0, 0, 0], ["Si", "6h", 0.7998, 0.5996, 0.25]], "relaxed_in": "r²SCAN", "starting_structure": "a calculated one from the Alexandria database"}, "values": {"sites": {"La": {"Vzz_1e21_V_per_m2": 0.65, "asymmetry": 0.0, "isotope": "139La", "quadrupole_coupling_size_MHz": 3.22, "highest_NQR_line_MHz": 0.689}, "V": {"Vzz_1e21_V_per_m2": -0.92, "asymmetry": 0.0, "Vzz_axis": "along c (towards a neighbouring V)", "isotope": "51V", "quadrupole_coupling_size_MHz": 1.15, "highest_NQR_line_MHz": 0.247}, "Si": {"Vzz_1e21_V_per_m2": 1.12, "asymmetry": 0.89}}}, "ground_state": {"method": "r²SCAN", "program": "dft", "energy_above_hull_meV_per_atom": 29, "magnetic_order": "antiferromagnetic"}, "notes_on_the_results": {"notes": ["By Löwdin's projections, V's d orbitals hold 4.03 electrons, and dxy + dx²−y² − (dxz + dyz)/2 − dz² is +0.10, with z along the axis of Vzz. These counts move charge from anions to cations, so they compare only between sites with like neighbours, and to about 0.03 electron. A positive imbalance makes Vzz more positive, but uneven p orbitals, which aren't counted, often outweigh it.", "At La and Si, a coarser mesh of k-points may change the gradient by up to a quarter, or by 0.04 × 10²¹ V/m² where it is small.", "Where the asymmetry is near 1, Vzz's sign and axis say little.", "The remaining notes are on the crystal's structure and ground state.", "Only some starts reach its moments, and DFT often gives such a metal moments that the real one lacks, so this one's may not be real."]}, "run_times": {"this_property": ["r²SCAN single point with electric field gradients, 2 runs (10 atoms, spin-polarised): 23 s (11×11×11 k-mesh) and 69 s (2,940 k-points) on 16 vCPUs (AMD EPYC).", "r²SCAN single point (10 atoms, 576 k-points, spin-polarised): 28 s on 16 vCPUs (AMD EPYC).", "Together these used 32 vCPU-minutes."]}}